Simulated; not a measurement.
{"formula": "Pd6SnTe2", "space_group": "I4mm", "property": "plasma frequency and Fermi velocity", "method": {"name": "r²SCAN", "program": "The DFT code and BoltzTraP2 26.3.1", "known_error": "In our tests on 28 metals, its plasma frequencies missed the measured ones by 13% in the median and were mostly too high, most of all in the magnets Fe and FeSn, at 1.7 and 2.6 times the measured."}, "notes": ["BoltzTraP2 interpolated the bands from 302 irreducible k-points. The sums over the Fermi surface are at 300 K, without spin–orbit coupling. The plasma frequency is Drude's, unscreened. All electrons are taken to have one mean free path λ, which isn't calculated. Correlations that make electrons heavier are left out."], "values": {"plasma_frequency_eV": 3.45, "rms_fermi_velocity_1e5_m_per_s": 4.6, "resistivity_times_mean_free_path_1e-16_ohm_m2": 21.2, "lowest_plasma_frequency_eV": 1.83, "highest_plasma_frequency_eV": 4.03, "resistivity_times_mean_free_path_along_best_axis_1e-16_ohm_m2": 15.7, "resistivity_times_mean_free_path_along_worst_axis_1e-16_ohm_m2": 71.5}, "structure": {"cell": {"a": 4.051, "c": 20.812}, "sites": [["Pd", "2a", 0, 0, 0], ["Pd", "2a", 0, 0, 0.3009], ["Pd", "4b", 0, 0.5, 0.094], ["Pd", "4b", 0, 0.5, 0.4053], ["Sn", "2a", 0, 0, 0.4981], ["Te", "2a", 0, 0, 0.1752], ["Te", "2a", 0, 0, 0.8169]], "relaxed_in": "r²SCAN", "starting_structure": "a calculated one from the Alexandria database"}, "ground_state": {"method": "r²SCAN", "program": "dft", "energy_above_hull_meV_per_atom": 16, "magnetic_order": "none"}, "notes_on_the_results": {"notes": ["The plasma frequency is 4.03 eV in the ab plane and 1.83 along c, with a root mean square of 3.45. On their own k-mesh, these sums have 0.41 states per eV and atom at the Fermi level.", "The resistivity times λ is 15.7 × 10⁻¹⁶ Ω m² in the ab plane and 71.5 along c, with a harmonic mean of 21.2."]}, "run_times": {"this_property": ["r²SCAN single point with band energies, 2 runs (9 atoms, 256 k-points): 23 s (bands at 60 k-points) and 38 s (bands at 119 k-points) on 4 vCPUs (AMD EPYC).", "r²SCAN single point with band energies, 3 runs (9 atoms, 256 k-points): from 27 s (bands at 302 k-points) to 31 s (bands at 320 k-points) on 16 vCPUs (AMD EPYC), summing to 87 s.", "BoltzTraP2, band interpolation and Boltzmann transport, 3 runs (9 atoms, 6 bands): from 4 s (60 irreducible k-points) to 5 s (302 irreducible k-points) on 4 vCPUs, summing to 13 s.", "Together these used 28 vCPU-minutes."]}}